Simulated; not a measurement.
{"formula": "Lu4Al2O9", "space_group": "P2_1/c", "property": "electric field gradients and quadrupole couplings", "method": {"name": "r²SCAN", "program": "dft", "known_error": "In our tests on 74 crystals, 83 quadrupole couplings of various elements lay typically 10% from the measured ones, and within 25% four times in five, though small ones can be far off."}, "notes": ["The gradients are for atoms at rest. Vzz is the tensor's principal value of largest size. A coupling is the size of eQVzz/h, for the isotope's tabulated quadrupole moment Q (Stone, IAEA, INDC(NDS)-0833, 2021). A site's number counts its element's sites in the structure's order.", "Spin–orbit coupling is left out, which can move the gradients at and beside Lu. In our tests it moved some heavy elements' by next to nothing, and Bi's in Bi₂Se₃ by over half.", "The remaining notes are on the crystal's structure and ground state.", "The gap in r²SCAN is typically 20 to 30% too narrow, by our tests."], "caution": "Some of these results are doubtful; see the notes after them.", "values": {"sites": {"Lu1": {"Vzz_1e21_V_per_m2": 23.7, "asymmetry": 0.47, "isotope": "175Lu", "quadrupole_coupling_size_MHz": 2002, "highest_NQR_line_MHz": 419}, "Lu2": {"Vzz_1e21_V_per_m2": -13.8, "asymmetry": 0.66, "isotope": "175Lu", "quadrupole_coupling_size_MHz": 1167, "highest_NQR_line_MHz": 238}, "Lu3": {"Vzz_1e21_V_per_m2": -23.3, "asymmetry": 0.93, "isotope": "175Lu", "quadrupole_coupling_size_MHz": 1965, "highest_NQR_line_MHz": 382}, "Lu4": {"Vzz_1e21_V_per_m2": -16.5, "asymmetry": 0.65, "isotope": "175Lu", "quadrupole_coupling_size_MHz": 1391, "highest_NQR_line_MHz": 285}, "Al1": {"Vzz_1e21_V_per_m2": 2.61, "asymmetry": 0.98, "isotope": "27Al", "quadrupole_coupling_size_MHz": 9.24, "highest_NQR_line_MHz": 2.45}, "Al2": {"Vzz_1e21_V_per_m2": 2.94, "asymmetry": 0.34, "Vzz_axis": "at 76° to its shortest bond (to O)", "isotope": "27Al", "quadrupole_coupling_size_MHz": 10.4, "highest_NQR_line_MHz": 3.06}, "O1": {"Vzz_1e21_V_per_m2": -1.76, "asymmetry": 0.97, "isotope": "17O", "quadrupole_coupling_size_MHz": 1.09, "highest_NQR_line_MHz": 0.29}, "O2": {"Vzz_1e21_V_per_m2": 1.93, "asymmetry": 0.59, "isotope": "17O", "quadrupole_coupling_size_MHz": 1.2, "highest_NQR_line_MHz": 0.339}, "O3": {"Vzz_1e21_V_per_m2": 2.56, "asymmetry": 0.83, "isotope": "17O", "quadrupole_coupling_size_MHz": 1.59, "highest_NQR_line_MHz": 0.432}, "O4": {"Vzz_1e21_V_per_m2": 1.09, "asymmetry": 0.74, "isotope": "17O", "quadrupole_coupling_size_MHz": 0.674, "highest_NQR_line_MHz": 0.186}, "O5": {"Vzz_1e21_V_per_m2": -1.99, "asymmetry": 0.62, "isotope": "17O", "quadrupole_coupling_size_MHz": 1.23, "highest_NQR_line_MHz": 0.347}, "O6": {"Vzz_1e21_V_per_m2": -1.84, "asymmetry": 0.85, "isotope": "17O", "quadrupole_coupling_size_MHz": 1.14, "highest_NQR_line_MHz": 0.308}, "O7": {"Vzz_1e21_V_per_m2": 1.46, "asymmetry": 0.46, "isotope": "17O", "quadrupole_coupling_size_MHz": 0.907, "highest_NQR_line_MHz": 0.262}, "O8": {"Vzz_1e21_V_per_m2": -1.25, "asymmetry": 0.92, "isotope": "17O", "quadrupole_coupling_size_MHz": 0.773, "highest_NQR_line_MHz": 0.207}, "O9": {"Vzz_1e21_V_per_m2": 2.08, "asymmetry": 0.71, "isotope": "17O", "quadrupole_coupling_size_MHz": 1.29, "highest_NQR_line_MHz": 0.357}}}, "structure": {"cell": {"a": 7.167, "b": 10.219, "c": 11.019, "beta": 107.87}, "sites": [["Lu", "4e", 0.0859, 0.1161, 0.412], ["Lu", "4e", 0.234, 0.6176, 0.7164], ["Lu", "4e", 0.2748, 0.0994, 0.8022], ["Lu", "4e", 0.4074, 0.633, 0.0563], ["Al", "4e", 0.0874, 0.6736, 0.3885], ["Al", "4e", 0.4514, 0.1686, 0.1231], ["O", "4e", 0.0278, 0.5144, 0.3355], ["O", "4e", 0.037, 0.237, 0.7465], ["O", "4e", 0.1149, 0.7383, 0.5402], ["O", "4e", 0.1895, 0.0057, 0.607], ["O", "4e", 0.3167, 0.2353, 0.9776], ["O", "4e", 0.3197, 0.7228, 0.3845], ["O", "4e", 0.3339, -0.0002, 0.3899], ["O", "4e", 0.4313, 0.0009, 0.1388], ["O", "4e", 0.4754, 0.2488, 0.7674]], "relaxed_in": "r²SCAN", "starting_structure": "a calculated one from the Materials Project"}, "ground_state": {"method": "r²SCAN", "program": "dft", "energy_above_hull_meV_per_atom": 42, "magnetic_order": "none"}, "notes_on_the_results": {"notes": ["By Löwdin's projections, Al1's p orbital along the axis of Vzz holds 0.39 electrons, and the two across it 0.44 each on average; Al2's p orbital along the axis of Vzz holds 0.39 electrons, and the two across it 0.44 each on average. These counts move charge from anions to cations, so they compare only between sites with like neighbours, and to about 0.03 electron. In our tests an imbalance of under 0.2 electron followed the gradient poorly.", "Where the asymmetry is near 1, Vzz's sign and axis say little."]}, "run_times": {"this_property": ["r²SCAN single point with electric field gradients (60 atoms, 48 k-points): 43 s on 16 vCPUs (AMD EPYC).", "r²SCAN single point (60 atoms, 48 k-points): 72 s on 16 vCPUs (AMD EPYC).", "Together these used 31 vCPU-minutes."]}}